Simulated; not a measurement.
{"formula": "MnCu3", "space_group": "Pm-3m", "property": "barrier to an atom's migration", "of": {"atom": "Cu", "mechanism": "interstitial", "path": "the easiest"}, "method": {"name": "r²SCAN in a supercell, on paths from nudged elastic bands in the learned potential PET-OMat", "program": "The DFT code, with UPET 0.3.1 and ASE 3.30 for the paths", "known_error": "For self-interstitials in our tests, plain r²SCAN was within 0.06 eV of the measured barrier in four pure metals, and 0.8 eV above it in platinum."}, "notes": ["The barrier is the least energy, above the lowest form of one isolated interstitial, at which the hops that were found join into an endless path. The energy to make the interstitial, its binding to other defects, and zero-point motion are left out.", "The supercell has 64 atoms and repeats every 10.4 Å, with the crystal's lattice held. The interstitial is neutral, since the crystal is a metal.", "Each energy has its own size correction, for the strain between the defect and its periodic copies, which the potential finds in a cell of 256 atoms.", "PET-OMat takes no spins as input, and learned mostly from parallel ones.", "Fixed settings of the search for hops, unless a run says otherwise: BFGS relaxes the defect's forms to 0.015 eV/Å or for 150 steps, whichever comes first. A band starts with 5 to 9 images between its ends, and has springs of 1 eV/Å² and the improved tangent. FIRE moves it to 0.3 eV/Å or for 25 steps, and then, with its top image climbing and looser limits for the others, to 0.04 eV/Å or for 80 steps. A band that passes a resting place is split there. A top image that hasn't settled is then moved on its own, by BFGS. A hop is given up if its ends relax to other places, if over 0.12 eV/Å is left on its top image, or if an atom jumps over 2.2 Å between images. In a larger cell BFGS relaxes each form and saddle to 0.01 eV/Å or for 110 steps, with a saddle kept from moving along its band. Any band still running 120 minutes into the search is stopped, and so is any relaxation at 180 minutes.", "Fixed settings of DFT's correction of a hop: it takes up to 10 quasi-Newton steps, which start from the potential's force constants and move no atom over 0.2 Å. They end once the next is predicted to change the energy by under 0.02 eV, or 0.06 after the last that is allowed, and that change is added. A saddle whose first forces reach 0.15 eV/Å (rms) is also tested by a step off it, if any step is left.", "The remaining notes are on the crystal's structure and ground state.", "r²SCAN can give a metal moments that are too large, or that the real one lacks, and can choose the wrong order."], "caution": "The crystal's structure or ground state is in some doubt; see the notes after the results.", "structure": {"cell": {"a": 3.673}, "sites": [["Mn", "1a", 0, 0, 0], ["Cu", "3c", 0, 0.5, 0.5]], "relaxed_in": "r²SCAN", "starting_structure": "an ordered model of a disordered alloy, made by putting other elements into a structure from the Materials Project or the Crystallography Open Database and relaxing it with the learned potential PET-OMat"}, "values": {"barrier_eV": 0.08, "path_crosses_the_crystal": "in all three directions", "hops_calculated_in_DFT": [{"between": "two like forms of the interstitial", "atoms_move_by_Å": [1.09, 1.09, 1.04], "saddle_above_the_lowest_form_eV": 0.08}], "neighbours_of_the_atom_that_moves_farthest": {"at_the_limiting_saddle": "5 Cu at 2.23 to 2.35 Å and 4 Mn at 2.61 Å", "nearest_other_atom_there": "Cu at 2.98 Å", "nearest_Cu_when_it_is_on_its_lattice_site": "8 at 2.60 Å"}, "size_correction_in_the_barrier_eV": 0.01, "by_the_learned_potential_alone": {"barrier_eV": 0.11, "energies_along_the_limiting_hop_without_size_correction_eV": [0.0, 0.03, 0.08, 0.1, 0.08, 0.03, 0.0], "limiting_hop_bows_by_Å": 0.0}}, "ground_state": {"method": "r²SCAN", "program": "dft", "energy_above_hull_meV_per_atom": 51, "magnetic_order": "antiferromagnetic"}, "notes_on_the_results": {"notes": ["The potential's own values, the hops' lengths and the size corrections come from structures that the learned potential PET-OMat relaxed and DFT didn't. The potential was trained on PBE.", "As the potential relaxes it, without DFT, the interstitial is a pair of Cu atoms 2.19 Å apart, in place of one on a site of Cu.", "For the interstitial, DFT's energy is that of a structure which the potential relaxed and DFT didn't, since DFT's forces on it were already small.", "The supercell's net moment is 0.0 μB with the interstitial at rest, and 0.0 at the saddle. Each was started from one pattern of spins, and other states of the spins or orbitals, which weren't searched, could shift the barrier.", "On the potential's interstitial and saddle, r²SCAN found forces of 0.05 eV/Å (rms). Relaxing the saddle in r²SCAN moved atoms by up to 0.07 Å. That took 1 step for the saddle.", "In the supercell the potential has 0.10 eV for the saddle that limits its own easiest path, and on the same structures, with no atom moved, a second potential, MACE-MPA-0, has 0.11 eV.", "The search follows a limited number of forms and hops, and can miss a lower path. Of 2 candidate hops, all were followed to a saddle, and 1 of those proved to be several hops in a row.", "The remaining notes are on the crystal's structure and ground state.", "Another structure of this formula, one from the Materials Project in space group P6_3/mmc, lies 16 meV per atom below the crystal.", "In its magnetic order, a distortion strains the crystal by up to 1.4%, which is averaged out in the structure that is given."]}, "run_times": {"this_property": ["The learned potential PET-OMat, relaxations and nudged elastic bands for an interstitial's hops (65 atoms, at least 2 paths, minima and saddles relaxed again with 257 atoms): 59 s on 16 vCPUs (Intel Xeon).", "The learned potential PET-OMat, finite-difference Hessian to precondition DFT's steps, 2 runs (65 atoms): 28 to 30 s each on 4 vCPUs (Intel Xeon).", "r²SCAN single point, 3 runs (65 atoms, 4×4×4 k-mesh, spin-polarised): 2.9 to 3.7 min each on 16 vCPUs (AMD EPYC), summing to 9.9 min.", "Together these used 3.0 vCPU-hours."]}}